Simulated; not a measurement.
{"material": "amorphous Ga₀.₇La₀.₃O₁.₅ on 4H-SiC", "family": "amorphous insulators on GaN and silicon carbide", "design": {"channel": "4H-SiC", "host": "Ga", "guest": "La", "share": 0.3, "nitrogen": 0}, "what": "one periodic stack of amorphous Ga₀.₇La₀.₃O₁.₅ and 4H-SiC(0001), with two interfaces", "formula": "Ga28La12C120H24O72Si120", "method": "Quenched from the melt with the learned potential PET-MAD, and partly relaxed in r²SCAN with the channel's inner planes held. The barriers use this stack's line-up, HSE06 edges for the channel, and dielectric-dependent PBE0 edges for the vibrating glass. The channel is two mirrored halves, whose backs are capped with hydrogen and face each other across a gap.", "check_against_measurements": {"summary": "Barriers for holes were compared with 18 photoemission values from three groups, mostly of simple oxides on GaN. A change of insulator within one group's values was 0.63 eV off, against 1.03 eV for predicting no change, but among the metal oxides alone it was hardly better than predicting no change. Barriers for electrons failed the same check (1.6 eV off, no better than no change), and oxynitrides, the interface's own dipole and the other properties are unchecked.", "properties": {"barrier for holes": {"bar": "missed, with an error in a change of 0.63 eV, where 0.5 was allowed and predicting no change gives 1.03", "least_change_taken_as_resolved": "0.65 eV"}}, "failed": {"barrier for electrons": "an error in a change of 1.63 eV, against a bar of 0.50 and 1.60 for predicting no change"}}, "known_limit": "Against 12 measured cases on GaN and SiC, ten of this method's conduction edges were within about 0.8 eV, as often high as low. MgO's was about 3 eV too low, and that of an oxide of Al and Ti 1.5 eV too high. So a change in the barrier for electrons between insulators was no better than predicting none.", "caveats": ["By our own rule, a cell is partly crystallised if its cations' strongest Bragg peak is over half a perfect crystal's. Glassy ones have 0.15 to 0.4 of it, and some lie between.", "The hybrid's gaps of these glasses can miss those of real films by about 2 eV either way. Silica's is 9.9 eV against a measured 8.9 (Afanas'ev and Stesmans, 2000), and MgO's barriers on GaN are 2.3 eV for holes and 0.1 for electrons, against a measured 1.2 and 2.8 (Supardan and colleagues, 2019)."], "quench_ps": 13.8, "partly_crystallised": false, "strongest_bragg_peak_of_the_cations": 0.27, "barriers_ev": {"electrons": -0.261, "holes": 2.189}, "r2scan_gap_at_one_k_point_ev": 2.58, "largest_force_left_ev_angstrom": 0.115, "structure_from_learned_potential": {"lattice_angstrom": [[9.228, 5.328, 0.0], [-9.228, 5.328, 0.0], [0.0, 0.0, 45.171]], "sites_fractional": [["Si", 0.0002, 0.4997, 0.6062], ["Si", 0.1653, 0.8296, 0.609], ["Si", 0.9982, 0.9994, 0.6054], ["Si", 0.1657, 0.3326, 0.6061], ["Si", 0.3341, 0.6671, 0.6065], ["Si", 0.3347, 0.165, 0.6058], ["Si", 0.501, 0.5026, 0.6074], ["Si", 0.6693, 0.8373, 0.6056], ["Si", 0.4999, 0.9977, 0.6075], ["Si", 0.6642, 0.3322, 0.6075], ["Si", 0.8321, 0.6672, 0.6077], ["Si", 0.8329, 0.1682, 0.6048], ["C", 0.1667, 0.6669, 0.5931], ["C", 0.3316, 0.9964, 0.5935], ["C", 0.1667, 0.1665, 0.5928], ["C", 0.3328, 0.4992, 0.5934], ["C", 0.5003, 0.8324, 0.5925], ["C", 0.4995, 0.3347, 0.5929], ["C", 0.6666, 0.668, 0.5928], ["C", 0.8349, 0.002, 0.5916], ["C", 0.6649, 0.1666, 0.5929], ["C", 0.8327, 0.4996, 0.5936], ["C", 0.0012, 0.8336, 0.5937], ["C", 0.0012, 0.3346, 0.5922], ["Si", 0.1667, 0.6673, 0.5512], ["Si", 0.3327, 0.9988, 0.5514], ["Si", 0.1666, 0.1667, 0.5507], ["Si", 0.3334, 0.4999, 0.5511], ["Si", 0.4998, 0.8332, 0.5509], ["Si", 0.5002, 0.3338, 0.5511], ["Si", 0.6665, 0.6666, 0.5511], ["Si", 0.8335, 0.0001, 0.5503], ["Si", 0.6659, 0.1667, 0.5511], ["Si", 0.833, 0.4998, 0.5514], ["Si", 0.0005, 0.8332, 0.5514], ["Si", 0.0004, 0.3338, 0.5505], ["C", 0.1667, 0.5, 0.5371], ["C", 0.3333, 0.8333, 0.5371], ["C", 0.1667, 1.0, 0.5371], ["C", 0.3333, 0.3333, 0.5371], ["C", 0.5, 0.6667, 0.5371], ["C", 0.5, 0.1667, 0.5371], ["C", 0.6667, 0.5, 0.5371], ["C", 0.8333, 0.8333, 0.5371], ["C", 0.6667, 1.0, 0.5371], ["C", 0.8333, 0.3333, 0.5371], ["C", 0.0, 0.6667, 0.5371], ["C", 0.0, 0.1667, 0.5371], ["Si", 0.1667, 0.5, 0.4952], ["Si", 0.3333, 0.8333, 0.4952], ["Si", 0.1667, 1.0, 0.4952], ["Si", 0.3333, 0.3333, 0.4952], ["Si", 0.5, 0.6667, 0.4952], ["Si", 0.5, 0.1667, 0.4952], ["Si", 0.6667, 0.5, 0.4952], ["Si", 0.8333, 0.8333, 0.4952], ["Si", 0.6667, 1.0, 0.4952], ["Si", 0.8333, 0.3333, 0.4952], ["Si", 0.0, 0.6667, 0.4952], ["Si", 0.0, 0.1667, 0.4952], ["C", 0.1667, 0.6667, 0.4812], ["C", 0.3333, 0.0, 0.4812], ["C", 0.1667, 0.1667, 0.4812], ["C", 0.3333, 0.5, 0.4812], ["C", 0.5, 0.8333, 0.4812], ["C", 0.5, 0.3333, 0.4812], ["C", 0.6667, 0.6667, 0.4812], ["C", 0.8333, 0.0, 0.4812], ["C", 0.6667, 0.1667, 0.4812], ["C", 0.8333, 0.5, 0.4812], ["C", 0.0, 0.8333, 0.4812], ["C", 0.0, 0.3333, 0.4812], ["Si", 0.1667, 0.6667, 0.4394], ["Si", 0.3333, 0.0, 0.4394], ["Si", 0.1667, 0.1667, 0.4394], ["Si", 0.3333, 0.5, 0.4394], ["Si", 0.5, 0.8333, 0.4394], ["Si", 0.5, 0.3333, 0.4394], ["Si", 0.6667, 0.6667, 0.4394], ["Si", 0.8333, 0.0, 0.4394], ["Si", 0.6667, 0.1667, 0.4394], ["Si", 0.8333, 0.5, 0.4394], ["Si", 0.0, 0.8333, 0.4394], ["Si", 0.0, 0.3333, 0.4394], ["C", 1.0, 0.5, 0.4256], ["C", 0.1667, 0.8333, 0.4256], ["C", 0.0, 0.0, 0.4256], ["C", 0.1667, 0.3333, 0.4256], ["C", 0.3333, 0.6667, 0.4256], ["C", 0.3333, 0.1667, 0.4256], ["C", 0.5, 0.5, 0.4256], ["C", 0.6667, 0.8333, 0.4256], ["C", 0.5, 1.0, 0.4256], ["C", 0.6667, 0.3333, 0.4256], ["C", 0.8333, 0.6667, 0.4256], ["C", 0.8333, 0.1667, 0.4256], ["Si", 1.0, 0.5, 0.3837], ["Si", 0.1667, 0.8333, 0.3837], ["Si", 0.0, 0.0, 0.3837], ["Si", 0.1667, 0.3333, 0.3837], ["Si", 0.3333, 0.6667, 0.3837], ["Si", 0.3333, 0.1667, 0.3837], ["Si", 0.5, 0.5, 0.3837], ["Si", 0.6667, 0.8333, 0.3837], ["Si", 0.5, 1.0, 0.3837], ["Si", 0.6667, 0.3333, 0.3837], ["Si", 0.8333, 0.6667, 0.3837], ["Si", 0.8333, 0.1667, 0.3837], ["C", 0.1667, 0.6667, 0.3698], ["C", 0.3333, 0.0, 0.3698], ["C", 0.1667, 0.1667, 0.3698], ["C", 0.3333, 0.5, 0.3698], ["C", 0.5, 0.8333, 0.3698], ["C", 0.5, 0.3333, 0.3698], ["C", 0.6667, 0.6667, 0.3698], ["C", 0.8333, 0.0, 0.3698], ["C", 0.6667, 0.1667, 0.3698], ["C", 0.8333, 0.5, 0.3698], ["C", 0.0, 0.8333, 0.3698], ["C", 0.0, 0.3333, 0.3698], ["H", 0.1667, 0.6667, 0.3461], ["H", 0.3333, 0.0, 0.3461], ["H", 0.1667, 0.1667, 0.3461], ["H", 0.3333, 0.5, 0.3461], ["H", 0.5, 0.8333, 0.3461], ["H", 0.5, 0.3333, 0.3461], ["H", 0.6667, 0.6667, 0.3461], ["H", 0.8333, 0.0, 0.3461], ["H", 0.6667, 0.1667, 0.3461], ["H", 0.8333, 0.5, 0.3461], ["H", 0.0, 0.8333, 0.3461], ["H", 0.0, 0.3333, 0.3461], ["Si", 0.9989, 0.5014, 0.0009], ["Si", 0.1647, 0.8314, 0.9997], ["Si", 0.9951, 0.9984, 0.9996], ["Si", 0.1643, 0.3323, 0.9988], ["Si", 0.3327, 0.6679, 0.9998], ["Si", 0.3319, 0.1657, 0.9996], ["Si", 0.5001, 0.5049, 0.9986], ["Si", 0.6644, 0.8351, 0.0023], ["Si", 0.4946, 1.0, 0.0003], ["Si", 0.6637, 0.3349, 0.9993], ["Si", 0.8304, 0.6682, 0.0005], ["Si", 0.8306, 0.166, 0.0016], ["C", 0.1657, 0.6665, 0.014], ["C", 0.3298, 0.9996, 0.0142], ["C", 0.1643, 0.1657, 0.0126], ["C", 0.3307, 0.4992, 0.0129], ["C", 0.4973, 0.835, 0.0145], ["C", 0.4978, 0.335, 0.0129], ["C", 0.6654, 0.6679, 0.0147], ["C", 0.8325, 0.001, 0.0149], ["C", 0.6632, 0.1674, 0.0135], ["C", 0.8309, 0.5007, 0.0134], ["C", 0.9986, 0.8337, 0.0135], ["C", 0.9993, 0.3338, 0.014], ["Si", 0.1668, 0.6667, 0.0558], ["Si", 0.3327, 0.9999, 0.0558], ["Si", 0.1663, 0.1665, 0.0553], ["Si", 0.3327, 0.4997, 0.0552], ["Si", 0.4992, 0.8336, 0.0561], ["Si", 0.4996, 0.3338, 0.0553], ["Si", 0.6663, 0.6665, 0.0561], ["Si", 0.8335, 0.0002, 0.0563], ["Si", 0.6657, 0.1668, 0.0557], ["Si", 0.8326, 0.5, 0.0557], ["Si", 0.9999, 0.8336, 0.0556], ["Si", 0.0005, 0.3337, 0.0559], ["C", 0.1667, 0.5, 0.0696], ["C", 0.3333, 0.8333, 0.0696], ["C", 0.1667, 1.0, 0.0696], ["C", 0.3333, 0.3333, 0.0696], ["C", 0.5, 0.6667, 0.0696], ["C", 0.5, 0.1667, 0.0696], ["C", 0.6667, 0.5, 0.0696], ["C", 0.8333, 0.8333, 0.0696], ["C", 0.6667, 1.0, 0.0696], ["C", 0.8333, 0.3333, 0.0696], ["C", 0.0, 0.6667, 0.0696], ["C", 0.0, 0.1667, 0.0696], ["Si", 0.1667, 0.5, 0.1115], ["Si", 0.3333, 0.8333, 0.1115], ["Si", 0.1667, 1.0, 0.1115], ["Si", 0.3333, 0.3333, 0.1115], ["Si", 0.5, 0.6667, 0.1115], ["Si", 0.5, 0.1667, 0.1115], ["Si", 0.6667, 0.5, 0.1115], ["Si", 0.8333, 0.8333, 0.1115], ["Si", 0.6667, 1.0, 0.1115], ["Si", 0.8333, 0.3333, 0.1115], ["Si", 0.0, 0.6667, 0.1115], ["Si", 0.0, 0.1667, 0.1115], ["C", 0.1667, 0.6667, 0.1254], ["C", 0.3333, 0.0, 0.1254], ["C", 0.1667, 0.1667, 0.1254], ["C", 0.3333, 0.5, 0.1254], ["C", 0.5, 0.8333, 0.1254], ["C", 0.5, 0.3333, 0.1254], ["C", 0.6667, 0.6667, 0.1254], ["C", 0.8333, 0.0, 0.1254], ["C", 0.6667, 0.1667, 0.1254], ["C", 0.8333, 0.5, 0.1254], ["C", 0.0, 0.8333, 0.1254], ["C", 0.0, 0.3333, 0.1254], ["Si", 0.1667, 0.6667, 0.1672], ["Si", 0.3333, 0.0, 0.1672], ["Si", 0.1667, 0.1667, 0.1672], ["Si", 0.3333, 0.5, 0.1672], ["Si", 0.5, 0.8333, 0.1672], ["Si", 0.5, 0.3333, 0.1672], ["Si", 0.6667, 0.6667, 0.1672], ["Si", 0.8333, 0.0, 0.1672], ["Si", 0.6667, 0.1667, 0.1672], ["Si", 0.8333, 0.5, 0.1672], ["Si", 0.0, 0.8333, 0.1672], ["Si", 0.0, 0.3333, 0.1672], ["C", 1.0, 0.5, 0.181], ["C", 0.1667, 0.8333, 0.181], ["C", 0.0, 0.0, 0.181], ["C", 0.1667, 0.3333, 0.181], ["C", 0.3333, 0.6667, 0.181], ["C", 0.3333, 0.1667, 0.181], ["C", 0.5, 0.5, 0.181], ["C", 0.6667, 0.8333, 0.181], ["C", 0.5, 1.0, 0.181], ["C", 0.6667, 0.3333, 0.181], ["C", 0.8333, 0.6667, 0.181], ["C", 0.8333, 0.1667, 0.181], ["Si", 1.0, 0.5, 0.223], ["Si", 0.1667, 0.8333, 0.223], ["Si", 0.0, 0.0, 0.223], ["Si", 0.1667, 0.3333, 0.223], ["Si", 0.3333, 0.6667, 0.223], ["Si", 0.3333, 0.1667, 0.223], ["Si", 0.5, 0.5, 0.223], ["Si", 0.6667, 0.8333, 0.223], ["Si", 0.5, 1.0, 0.223], ["Si", 0.6667, 0.3333, 0.223], ["Si", 0.8333, 0.6667, 0.223], ["Si", 0.8333, 0.1667, 0.223], ["C", 0.1667, 0.6667, 0.2369], ["C", 0.3333, 0.0, 0.2369], ["C", 0.1667, 0.1667, 0.2369], ["C", 0.3333, 0.5, 0.2369], ["C", 0.5, 0.8333, 0.2369], ["C", 0.5, 0.3333, 0.2369], ["C", 0.6667, 0.6667, 0.2369], ["C", 0.8333, 0.0, 0.2369], ["C", 0.6667, 0.1667, 0.2369], ["C", 0.8333, 0.5, 0.2369], ["C", 0.0, 0.8333, 0.2369], ["C", 0.0, 0.3333, 0.2369], ["H", 0.1667, 0.6667, 0.2606], ["H", 0.3333, 0.0, 0.2606], ["H", 0.1667, 0.1667, 0.2606], ["H", 0.3333, 0.5, 0.2606], ["H", 0.5, 0.8333, 0.2606], ["H", 0.5, 0.3333, 0.2606], ["H", 0.6667, 0.6667, 0.2606], ["H", 0.8333, 0.0, 0.2606], ["H", 0.6667, 0.1667, 0.2606], ["H", 0.8333, 0.5, 0.2606], ["H", 0.0, 0.8333, 0.2606], ["H", 0.0, 0.3333, 0.2606], ["O", 0.8455, 0.1745, 0.6408], ["O", 0.9954, 0.0866, 0.8325], ["O", 0.3629, 0.7848, 0.7928], ["O", 0.0151, 0.4985, 0.6428], ["O", 0.9605, 0.8482, 0.9098], ["O", 0.1465, 0.3195, 0.9618], ["La", 0.7895, 0.9156, 0.7518], ["Ga", 0.1535, 0.2622, 0.7734], ["O", 0.8678, 0.7598, 0.7404], ["O", 0.1172, 0.3455, 0.8732], ["O", 0.334, 0.0784, 0.7407], ["O", 0.8294, 0.6728, 0.9638], ["Ga", 0.1069, 0.8189, 0.8855], ["O", 0.8061, 0.8911, 0.6948], ["O", 0.9927, 0.4925, 0.9644], ["O", 0.7258, 0.5527, 0.6944], ["O", 0.7652, 0.2939, 0.7919], ["Ga", 0.9226, 0.2364, 0.8792], ["O", 0.1918, 0.9471, 0.8055], ["Ga", 0.7065, 0.4198, 0.7217], ["La", 0.7707, 0.8212, 0.8692], ["O", 0.5403, 0.0313, 0.8306], ["O", 0.5051, 0.5125, 0.6439], ["Ga", 0.3191, 0.859, 0.9399], ["La", 0.6684, 0.0145, 0.9264], ["Ga", 0.7691, 0.1521, 0.7106], ["O", 0.9047, 0.3277, 0.9132], ["La", 0.2497, 0.6483, 0.7428], ["O", 0.6865, 0.8612, 0.6415], ["O", 0.1659, 0.8237, 0.9638], ["Ga", 0.5255, 0.8536, 0.8165], ["O", 0.9806, 0.9898, 0.9629], ["O", 0.3062, 0.353, 0.7453], ["O", 0.8304, 0.5865, 0.7973], ["O", 0.9802, 0.8013, 0.852], ["O", 0.3263, 0.1593, 0.6421], ["O", 0.2696, 0.8555, 0.8575], ["O", 0.3341, 0.6652, 0.6428], ["O", 0.4007, 0.5482, 0.9088], ["La", 0.9392, 0.7843, 0.6859], ["La", 0.2943, 0.6281, 0.8741], ["Ga", 0.9058, 0.3385, 0.7629], ["O", 0.5088, 0.5247, 0.9631], ["O", 0.2581, 0.9573, 0.9108], ["La", 0.8875, 0.5237, 0.8444], ["O", 0.6148, 0.9762, 0.7016], ["Ga", 0.3114, 0.2166, 0.7208], ["O", 0.7118, 0.9698, 0.7999], ["O", 0.5299, 0.7572, 0.8496], ["O", 0.6747, 0.7753, 0.9167], ["O", 0.6913, 0.5411, 0.885], ["Ga", 0.1748, 0.1632, 0.6598], ["Ga", 0.6703, 0.403, 0.7901], ["O", 0.8301, 0.6717, 0.6431], ["Ga", 0.7279, 0.1385, 0.8177], ["Ga", 0.1791, 0.9737, 0.7645], ["O", 0.4145, 0.2794, 0.9089], ["Ga", 0.2274, 0.7954, 0.8175], ["O", 0.835, 0.1565, 0.7481], ["O", 0.9976, 0.0092, 0.6432], ["O", 0.1599, 0.0916, 0.6962], ["O", 0.8343, 0.1689, 0.9653], ["O", 0.0374, 0.6229, 0.8914], ["Ga", 0.0222, 0.3576, 0.6671], ["O", 0.1561, 0.3178, 0.644], ["Ga", 0.4927, 0.4605, 0.8915], ["O", 0.3343, 0.1617, 0.963], ["La", 0.44, 0.1098, 0.867], ["O", 0.6499, 0.3278, 0.6434], ["La", 0.527, 0.7464, 0.682], ["O", 0.4237, 0.8157, 0.9137], ["O", 0.8563, 0.0519, 0.8926], ["O", 0.823, 0.2626, 0.849], ["La", 0.4421, 0.0559, 0.6856], ["O", 0.9369, 0.1922, 0.6903], ["Ga", 0.4988, 0.2202, 0.9389], ["O", 0.2122, 0.109, 0.8638], ["O", 0.5812, 0.1616, 0.9101], ["O", 0.6766, 0.2526, 0.7061], ["O", 0.384, 0.4318, 0.8566], ["O", 0.667, 0.84, 0.9662], ["Ga", 0.8374, 0.0209, 0.6635], ["O", 0.0637, 0.0652, 0.7639], ["Ga", 0.9275, 0.659, 0.7626], ["La", 0.8428, 0.5236, 0.925], ["O", 0.6598, 0.3388, 0.9625], ["O", 0.888, 0.4842, 0.7428], ["O", 0.4843, 0.0036, 0.9636], ["O", 0.1032, 0.605, 0.826], ["O", 0.1568, 0.8103, 0.6461], ["Ga", 0.991, 0.332, 0.9481], ["O", 0.0957, 0.4, 0.7689], ["O", 0.52, 0.5816, 0.7922], ["O", 0.598, 0.4198, 0.754], ["O", 0.463, 0.3081, 0.6948], ["O", 0.3451, 0.6824, 0.9637], ["Ga", 0.1926, 0.6706, 0.6665], ["O", 0.4974, 0.9895, 0.6429], ["O", 0.4946, 0.6662, 0.733], ["O", 0.5596, 0.3486, 0.823], ["O", 0.3155, 0.7896, 0.6977], ["Ga", 0.8329, 0.825, 0.9422], ["Ga", 0.1744, 0.2533, 0.847], ["Ga", 0.0851, 0.98, 0.8336], ["O", 0.1259, 0.5121, 0.6934], ["Ga", 0.593, 0.4328, 0.6661], ["O", 0.2551, 0.301, 0.8085], ["La", 0.1572, 0.1085, 0.9217], ["Ga", 0.4882, 0.5171, 0.7542], ["O", 0.1242, 0.776, 0.7578], ["Ga", 0.4904, 0.6659, 0.9409], ["Ga", 0.4488, 0.4384, 0.8193]]}, "structure_after_r2scan": {"lattice_angstrom": [[9.228, 5.328, 0.0], [-9.228, 5.328, 0.0], [0.0, 0.0, 45.171]], "sites_fractional": [["Si", 0.0017, 0.4989, 0.6066], ["Si", 0.1666, 0.8294, 0.6089], ["Si", 0.9988, 0.9995, 0.6062], ["Si", 0.1669, 0.3328, 0.606], ["Si", 0.3359, 0.667, 0.6062], ["Si", 0.3356, 0.165, 0.6061], ["Si", 0.5021, 0.5025, 0.6076], ["Si", 0.6706, 0.8361, 0.6054], ["Si", 0.4999, 0.9964, 0.6064], ["Si", 0.6655, 0.3302, 0.6074], ["Si", 0.8309, 0.6639, 0.6073], ["Si", 0.8338, 0.167, 0.6052], ["C", 0.1679, 0.6666, 0.5931], ["C", 0.3317, 0.9965, 0.5932], ["C", 0.1673, 0.166, 0.593], ["C", 0.334, 0.499, 0.5934], ["C", 0.5016, 0.8316, 0.5922], ["C", 0.5006, 0.3343, 0.5932], ["C", 0.6673, 0.667, 0.5926], ["C", 0.8359, 0.0013, 0.5917], ["C", 0.666, 0.1655, 0.5927], ["C", 0.8339, 0.4983, 0.5935], ["C", 0.0006, 0.8323, 0.5945], ["C", 0.0019, 0.3339, 0.5923], ["Si", 0.1669, 0.6672, 0.5512], ["Si", 0.3325, 0.9988, 0.5513], ["Si", 0.1666, 0.1665, 0.5509], ["Si", 0.3337, 0.4998, 0.5511], ["Si", 0.5002, 0.8329, 0.5508], ["Si", 0.5003, 0.3338, 0.5513], ["Si", 0.6664, 0.6664, 0.551], ["Si", 0.8338, 0.0001, 0.5505], ["Si", 0.6663, 0.1667, 0.551], ["Si", 0.8332, 0.4994, 0.5514], ["Si", 0.0003, 0.833, 0.5516], ["Si", 0.0004, 0.3337, 0.5507], ["C", 0.1667, 0.5, 0.5371], ["C", 0.3333, 0.8333, 0.5371], ["C", 0.1667, 1.0, 0.5371], ["C", 0.3333, 0.3333, 0.5371], ["C", 0.5, 0.6667, 0.5371], ["C", 0.5, 0.1667, 0.5371], ["C", 0.6667, 0.5, 0.5371], ["C", 0.8333, 0.8333, 0.5371], ["C", 0.6667, 1.0, 0.5371], ["C", 0.8333, 0.3333, 0.5371], ["C", 0.0, 0.6667, 0.5371], ["C", 0.0, 0.1667, 0.5371], ["Si", 0.1667, 0.5, 0.4952], ["Si", 0.3333, 0.8333, 0.4952], ["Si", 0.1667, 1.0, 0.4952], ["Si", 0.3333, 0.3333, 0.4952], ["Si", 0.5, 0.6667, 0.4952], ["Si", 0.5, 0.1667, 0.4952], ["Si", 0.6667, 0.5, 0.4952], ["Si", 0.8333, 0.8333, 0.4952], ["Si", 0.6667, 1.0, 0.4952], ["Si", 0.8333, 0.3333, 0.4952], ["Si", 0.0, 0.6667, 0.4952], ["Si", 0.0, 0.1667, 0.4952], ["C", 0.1667, 0.6667, 0.4812], ["C", 0.3333, 0.0, 0.4812], ["C", 0.1667, 0.1667, 0.4812], ["C", 0.3333, 0.5, 0.4812], ["C", 0.5, 0.8333, 0.4812], ["C", 0.5, 0.3333, 0.4812], ["C", 0.6667, 0.6667, 0.4812], ["C", 0.8333, 0.0, 0.4812], ["C", 0.6667, 0.1667, 0.4812], ["C", 0.8333, 0.5, 0.4812], ["C", 0.0, 0.8333, 0.4812], ["C", 0.0, 0.3333, 0.4812], ["Si", 0.1667, 0.6667, 0.4394], ["Si", 0.3333, 0.0, 0.4394], ["Si", 0.1667, 0.1667, 0.4394], ["Si", 0.3333, 0.5, 0.4394], ["Si", 0.5, 0.8333, 0.4394], ["Si", 0.5, 0.3333, 0.4394], ["Si", 0.6667, 0.6667, 0.4394], ["Si", 0.8333, 0.0, 0.4394], ["Si", 0.6667, 0.1667, 0.4394], ["Si", 0.8333, 0.5, 0.4394], ["Si", 0.0, 0.8333, 0.4394], ["Si", 0.0, 0.3333, 0.4394], ["C", 1.0, 0.5, 0.4256], ["C", 0.1667, 0.8333, 0.4256], ["C", 0.0, 0.0, 0.4256], ["C", 0.1667, 0.3333, 0.4256], ["C", 0.3333, 0.6667, 0.4256], ["C", 0.3333, 0.1667, 0.4256], ["C", 0.5, 0.5, 0.4256], ["C", 0.6667, 0.8333, 0.4256], ["C", 0.5, 1.0, 0.4256], ["C", 0.6667, 0.3333, 0.4256], ["C", 0.8333, 0.6667, 0.4256], ["C", 0.8333, 0.1667, 0.4256], ["Si", 1.0, 0.5, 0.3837], ["Si", 0.1667, 0.8333, 0.3837], ["Si", 0.0, 0.0, 0.3837], ["Si", 0.1667, 0.3333, 0.3837], ["Si", 0.3333, 0.6667, 0.3837], ["Si", 0.3333, 0.1667, 0.3837], ["Si", 0.5, 0.5, 0.3837], ["Si", 0.6667, 0.8333, 0.3837], ["Si", 0.5, 1.0, 0.3837], ["Si", 0.6667, 0.3333, 0.3837], ["Si", 0.8333, 0.6667, 0.3837], ["Si", 0.8333, 0.1667, 0.3837], ["C", 0.1667, 0.6667, 0.3698], ["C", 0.3333, 0.0, 0.3698], ["C", 0.1667, 0.1667, 0.3698], ["C", 0.3333, 0.5, 0.3698], ["C", 0.5, 0.8333, 0.3698], ["C", 0.5, 0.3333, 0.3698], ["C", 0.6667, 0.6667, 0.3698], ["C", 0.8333, 0.0, 0.3698], ["C", 0.6667, 0.1667, 0.3698], ["C", 0.8333, 0.5, 0.3698], ["C", 0.0, 0.8333, 0.3698], ["C", 0.0, 0.3333, 0.3698], ["H", 0.1667, 0.6667, 0.3461], ["H", 0.3333, 0.0, 0.3461], ["H", 0.1667, 0.1667, 0.3461], ["H", 0.3333, 0.5, 0.3461], ["H", 0.5, 0.8333, 0.3461], ["H", 0.5, 0.3333, 0.3461], ["H", 0.6667, 0.6667, 0.3461], ["H", 0.8333, 0.0, 0.3461], ["H", 0.6667, 0.1667, 0.3461], ["H", 0.8333, 0.5, 0.3461], ["H", 0.0, 0.8333, 0.3461], ["H", 0.0, 0.3333, 0.3461], ["Si", 0.9999, 0.501, 0.001], ["Si", 0.166, 0.8314, 0.9996], ["Si", 0.996, 0.9979, 0.9996], ["Si", 0.1657, 0.3317, 0.9989], ["Si", 0.3323, 0.6672, 0.0001], ["Si", 0.3333, 0.1655, 0.9995], ["Si", 0.5006, 0.5053, 0.9986], ["Si", 0.6642, 0.8345, 0.002], ["Si", 0.4967, 0.0003, 0.0003], ["Si", 0.6651, 0.3351, 0.9991], ["Si", 0.8312, 0.6676, 0.0006], ["Si", 0.8315, 0.1659, 0.0017], ["C", 0.1658, 0.6662, 0.0142], ["C", 0.3312, 0.9996, 0.0141], ["C", 0.1654, 0.1651, 0.0125], ["C", 0.3312, 0.499, 0.0131], ["C", 0.4977, 0.8346, 0.0145], ["C", 0.4989, 0.3353, 0.0127], ["C", 0.6663, 0.668, 0.0146], ["C", 0.8328, 0.0004, 0.0147], ["C", 0.6645, 0.1676, 0.0135], ["C", 0.8319, 0.5004, 0.0134], ["C", 0.9996, 0.8334, 0.0134], ["C", 0.0001, 0.3334, 0.0141], ["Si", 0.1667, 0.6666, 0.0558], ["Si", 0.3328, 0.9997, 0.0556], ["Si", 0.1665, 0.1663, 0.0552], ["Si", 0.3327, 0.4995, 0.0552], ["Si", 0.4993, 0.8336, 0.056], ["Si", 0.4998, 0.3338, 0.0551], ["Si", 0.6664, 0.6665, 0.0559], ["Si", 0.8335, 0.9999, 0.0561], ["Si", 0.6658, 0.1667, 0.0556], ["Si", 0.8327, 0.4999, 0.0556], ["Si", 0.0001, 0.8335, 0.0555], ["Si", 0.0006, 0.3336, 0.0558], ["C", 0.1667, 0.5, 0.0696], ["C", 0.3333, 0.8333, 0.0696], ["C", 0.1667, 1.0, 0.0696], ["C", 0.3333, 0.3333, 0.0696], ["C", 0.5, 0.6667, 0.0696], ["C", 0.5, 0.1667, 0.0696], ["C", 0.6667, 0.5, 0.0696], ["C", 0.8333, 0.8333, 0.0696], ["C", 0.6667, 1.0, 0.0696], ["C", 0.8333, 0.3333, 0.0696], ["C", 0.0, 0.6667, 0.0696], ["C", 0.0, 0.1667, 0.0696], ["Si", 0.1667, 0.5, 0.1115], ["Si", 0.3333, 0.8333, 0.1115], ["Si", 0.1667, 1.0, 0.1115], ["Si", 0.3333, 0.3333, 0.1115], ["Si", 0.5, 0.6667, 0.1115], ["Si", 0.5, 0.1667, 0.1115], ["Si", 0.6667, 0.5, 0.1115], ["Si", 0.8333, 0.8333, 0.1115], ["Si", 0.6667, 1.0, 0.1115], ["Si", 0.8333, 0.3333, 0.1115], ["Si", 0.0, 0.6667, 0.1115], ["Si", 0.0, 0.1667, 0.1115], ["C", 0.1667, 0.6667, 0.1254], ["C", 0.3333, 0.0, 0.1254], ["C", 0.1667, 0.1667, 0.1254], ["C", 0.3333, 0.5, 0.1254], ["C", 0.5, 0.8333, 0.1254], ["C", 0.5, 0.3333, 0.1254], ["C", 0.6667, 0.6667, 0.1254], ["C", 0.8333, 0.0, 0.1254], ["C", 0.6667, 0.1667, 0.1254], ["C", 0.8333, 0.5, 0.1254], ["C", 0.0, 0.8333, 0.1254], ["C", 0.0, 0.3333, 0.1254], ["Si", 0.1667, 0.6667, 0.1672], ["Si", 0.3333, 0.0, 0.1672], ["Si", 0.1667, 0.1667, 0.1672], ["Si", 0.3333, 0.5, 0.1672], ["Si", 0.5, 0.8333, 0.1672], ["Si", 0.5, 0.3333, 0.1672], ["Si", 0.6667, 0.6667, 0.1672], ["Si", 0.8333, 0.0, 0.1672], ["Si", 0.6667, 0.1667, 0.1672], ["Si", 0.8333, 0.5, 0.1672], ["Si", 0.0, 0.8333, 0.1672], ["Si", 0.0, 0.3333, 0.1672], ["C", 1.0, 0.5, 0.181], ["C", 0.1667, 0.8333, 0.181], ["C", 0.0, 0.0, 0.181], ["C", 0.1667, 0.3333, 0.181], ["C", 0.3333, 0.6667, 0.181], ["C", 0.3333, 0.1667, 0.181], ["C", 0.5, 0.5, 0.181], ["C", 0.6667, 0.8333, 0.181], ["C", 0.5, 1.0, 0.181], ["C", 0.6667, 0.3333, 0.181], ["C", 0.8333, 0.6667, 0.181], ["C", 0.8333, 0.1667, 0.181], ["Si", 1.0, 0.5, 0.223], ["Si", 0.1667, 0.8333, 0.223], ["Si", 0.0, 0.0, 0.223], ["Si", 0.1667, 0.3333, 0.223], ["Si", 0.3333, 0.6667, 0.223], ["Si", 0.3333, 0.1667, 0.223], ["Si", 0.5, 0.5, 0.223], ["Si", 0.6667, 0.8333, 0.223], ["Si", 0.5, 1.0, 0.223], ["Si", 0.6667, 0.3333, 0.223], ["Si", 0.8333, 0.6667, 0.223], ["Si", 0.8333, 0.1667, 0.223], ["C", 0.1667, 0.6667, 0.2369], ["C", 0.3333, 0.0, 0.2369], ["C", 0.1667, 0.1667, 0.2369], ["C", 0.3333, 0.5, 0.2369], ["C", 0.5, 0.8333, 0.2369], ["C", 0.5, 0.3333, 0.2369], ["C", 0.6667, 0.6667, 0.2369], ["C", 0.8333, 0.0, 0.2369], ["C", 0.6667, 0.1667, 0.2369], ["C", 0.8333, 0.5, 0.2369], ["C", 0.0, 0.8333, 0.2369], ["C", 0.0, 0.3333, 0.2369], ["H", 0.1667, 0.6667, 0.2606], ["H", 0.3333, 0.0, 0.2606], ["H", 0.1667, 0.1667, 0.2606], ["H", 0.3333, 0.5, 0.2606], ["H", 0.5, 0.8333, 0.2606], ["H", 0.5, 0.3333, 0.2606], ["H", 0.6667, 0.6667, 0.2606], ["H", 0.8333, 0.0, 0.2606], ["H", 0.6667, 0.1667, 0.2606], ["H", 0.8333, 0.5, 0.2606], ["H", 0.0, 0.8333, 0.2606], ["H", 0.0, 0.3333, 0.2606], ["O", 0.8458, 0.173, 0.641], ["O", 0.0141, 0.0926, 0.8311], ["O", 0.3805, 0.7878, 0.7929], ["O", 0.0184, 0.4994, 0.643], ["O", 0.9699, 0.838, 0.9105], ["O", 0.1492, 0.318, 0.962], ["La", 0.8197, 0.9242, 0.7537], ["Ga", 0.173, 0.2703, 0.7732], ["O", 0.901, 0.7744, 0.7402], ["O", 0.1329, 0.3528, 0.8714], ["O", 0.3537, 0.0897, 0.7403], ["O", 0.8306, 0.6698, 0.9638], ["Ga", 0.1214, 0.8172, 0.8851], ["O", 0.8195, 0.8955, 0.6959], ["O", 0.9962, 0.4919, 0.9644], ["O", 0.7608, 0.5638, 0.695], ["O", 0.7854, 0.2996, 0.7932], ["Ga", 0.9412, 0.2386, 0.8795], ["O", 0.2058, 0.948, 0.8048], ["Ga", 0.6945, 0.4136, 0.7207], ["La", 0.7856, 0.8197, 0.87], ["O", 0.5566, 0.0313, 0.8311], ["O", 0.5114, 0.515, 0.6443], ["Ga", 0.3265, 0.8536, 0.941], ["La", 0.6824, 0.017, 0.9261], ["Ga", 0.7882, 0.1619, 0.7107], ["O", 0.9145, 0.3271, 0.9129], ["La", 0.2668, 0.6525, 0.7433], ["O", 0.6892, 0.8544, 0.6415], ["O", 0.1699, 0.8241, 0.9637], ["Ga", 0.5431, 0.8542, 0.8165], ["O", 0.9826, 0.9889, 0.9628], ["O", 0.3244, 0.3653, 0.7451], ["O", 0.8545, 0.5947, 0.797], ["O", 0.9956, 0.8042, 0.852], ["O", 0.3271, 0.159, 0.6424], ["O", 0.2845, 0.8565, 0.8572], ["O", 0.3391, 0.6662, 0.6426], ["O", 0.4126, 0.5489, 0.9088], ["La", 0.9557, 0.7985, 0.6855], ["La", 0.3108, 0.6287, 0.8736], ["Ga", 0.9186, 0.3409, 0.7627], ["O", 0.5083, 0.5271, 0.9632], ["O", 0.269, 0.9532, 0.9108], ["La", 0.9078, 0.5216, 0.8438], ["O", 0.6532, 0.9998, 0.6909], ["Ga", 0.3384, 0.2331, 0.7205], ["O", 0.7298, 0.9718, 0.8005], ["O", 0.5472, 0.7591, 0.8499], ["O", 0.688, 0.7803, 0.9164], ["O", 0.7027, 0.5409, 0.8863], ["Ga", 0.1749, 0.1653, 0.6598], ["Ga", 0.6933, 0.4117, 0.79], ["O", 0.8172, 0.6535, 0.6432], ["Ga", 0.7438, 0.14, 0.8181], ["Ga", 0.1991, 0.9788, 0.7637], ["O", 0.4232, 0.276, 0.9092], ["Ga", 0.2442, 0.7988, 0.817], ["O", 0.8464, 0.1563, 0.7482], ["O", 0.9995, 0.0098, 0.6439], ["O", 0.1857, 0.1082, 0.6964], ["O", 0.8366, 0.1697, 0.9653], ["O", 0.0515, 0.6213, 0.8907], ["Ga", 0.0372, 0.3691, 0.6675], ["O", 0.1618, 0.322, 0.6438], ["Ga", 0.5038, 0.4585, 0.8925], ["O", 0.3375, 0.1606, 0.9628], ["La", 0.453, 0.1111, 0.8668], ["O", 0.654, 0.3263, 0.6436], ["La", 0.5298, 0.7443, 0.6813], ["O", 0.4371, 0.8116, 0.9154], ["O", 0.8877, 0.0585, 0.8945], ["O", 0.8356, 0.2603, 0.8501], ["La", 0.4644, 0.0762, 0.6827], ["O", 0.9555, 0.2053, 0.6904], ["Ga", 0.5044, 0.2133, 0.9392], ["O", 0.2251, 0.1097, 0.8635], ["O", 0.5884, 0.1574, 0.91], ["O", 0.6799, 0.2454, 0.71], ["O", 0.4005, 0.4316, 0.8569], ["O", 0.6642, 0.8389, 0.9658], ["Ga", 0.823, 0.0209, 0.6653], ["O", 0.0853, 0.0733, 0.7641], ["Ga", 0.9471, 0.6591, 0.7612], ["La", 0.8558, 0.5282, 0.9248], ["O", 0.6641, 0.339, 0.9623], ["O", 0.8922, 0.4797, 0.7429], ["O", 0.4899, 0.0053, 0.9634], ["O", 0.1228, 0.6074, 0.8257], ["O", 0.1576, 0.8104, 0.6463], ["Ga", 0.9955, 0.3317, 0.9484], ["O", 0.1091, 0.4032, 0.7683], ["O", 0.5342, 0.5943, 0.7934], ["O", 0.6143, 0.4347, 0.7555], ["O", 0.503, 0.338, 0.6974], ["O", 0.3417, 0.6806, 0.9639], ["Ga", 0.2076, 0.6835, 0.6669], ["O", 0.4936, 0.9845, 0.6416], ["O", 0.5098, 0.6757, 0.7331], ["O", 0.5827, 0.3599, 0.823], ["O", 0.3389, 0.8026, 0.6973], ["Ga", 0.8412, 0.8232, 0.9421], ["Ga", 0.1924, 0.2576, 0.8464], ["Ga", 0.0998, 0.9822, 0.8331], ["O", 0.1452, 0.5254, 0.6933], ["Ga", 0.6425, 0.4729, 0.6629], ["O", 0.2762, 0.309, 0.8081], ["La", 0.1629, 0.1018, 0.9217], ["Ga", 0.504, 0.5295, 0.7554], ["O", 0.146, 0.7796, 0.7572], ["Ga", 0.4938, 0.671, 0.9409], ["Ga", 0.4688, 0.446, 0.8196]]}, "definitions": "The barrier for holes is the channel's valence edge less the insulator's, and that for electrons is the insulator's conduction edge less the channel's. By our own rule, the glass's valence edge passes over one filled level for every 20 anions, which in oxides usually puts it 0.2 to 0.7 eV under the highest, and with nitrogen can put it further. Its conduction edge passes over up to as many empty levels that are spread over fewer than ten atoms.", "run_times": ["r²SCAN and HSE06 on the channel's crystal (8 atoms): 8 s on 16 vCPUs (Intel Xeon).", "melt, quench and vibrations of the glass with PET-MAD, 6 runs (110 atoms): 2,266 to 2,457 s each on 4 vCPUs (AMD EPYC).", "r²SCAN relaxation of the glass in the DFT code, 6 runs (110 atoms): 172 to 294 s each on 16 vCPUs (AMD EPYC, Intel Xeon).", "levels of the glass in the DFT code, once with HSE06 and twice with dielectric-dependent PBE0, 6 runs (110 atoms): 344 to 837 s each on 16 vCPUs (AMD EPYC, Intel Xeon).", "melt and quench of the insulator on the channel with PET-MAD, 10 runs (280 atoms): 800 to 2,913 s each on 16 vCPUs (AMD EPYC).", "r²SCAN relaxation of the stack in the DFT code, 10 runs (376 atoms): 217 to 989 s each on 16 vCPUs (AMD EPYC, Intel Xeon)."]}